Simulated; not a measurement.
{"formula": "CoRh5Ir6", "space_group": "Immm", "property": "Bader charges", "method": {"name": "r²SCAN, with Bader's analysis of the density", "program": "our DFT code", "known_error": "In our tests on over 100 crystals, our DFT code's and VASP's mean charges of an element differed by 0.01 e in the median, and by about 0.3 e at most, in perchlorates, where our DFT code's match a calculation with all the electrons."}, "notes": ["Sites are numbered by element in the order of the structure's list, and are given only where an element's atoms differ by 0.05 e or more.", "A Bader charge is not an oxidation state: in a salt it's usually smaller, and in an alloy it also counts how the atoms share the space.", "Our own script averages the atoms' charges, and gives any maximum of the density on a bond between two like atoms of a non-metal or metalloid to those atoms.", "Electrons between the atoms, as in an electride, count as an atom's unless the density has a maximum there.", "The values leave out spin–orbit coupling.", "The remaining notes are on the crystal's structure and ground state.", "r²SCAN puts the magnetic metals Cr, Fe and Co too low in energy beside many of their compounds, so one that has been made can seem unstable, most of all where that element is among its competing phases.", "r²SCAN can give a metal moments that are too large, or that the real one lacks, and can choose the wrong order."], "caution": "The crystal's structure or ground state is in some doubt; see the notes after the results.", "structure": {"cell": {"a": 3.806, "b": 7.605, "c": 11.418}, "sites": [["Co", "2a", 0, 0, 0], ["Rh", "2d", 0.5, 0, 0.5], ["Rh", "4i", 0, 0, 0.3336], ["Rh", "4j", 0.5, 0, 0.1652], ["Ir", "4h", 0, 0.253, 0.5], ["Ir", "8l", 0, 0.2481, 0.1659]], "relaxed_in": "r²SCAN", "starting_structure": "a calculated one from the Alexandria database"}, "values": {"mean_charges_e": {"Co": 0.57, "Rh": 0.09, "Ir": -0.17}, "charges_of_unlike_sites_e": {"Rh1": 0.13, "Rh2": 0.1, "Rh3": 0.06}, "mean_basin_volumes_Å3": {"Co": 9.6, "Rh": 13.0, "Ir": 15.1}}, "ground_state": {"method": "r²SCAN", "program": "our DFT code", "energy_above_hull_meV_per_atom": 32, "magnetic_order": "antiferromagnetic", "kind_of_order_is_decided_in_this_method": false}, "notes_on_the_results": {"notes": ["The remaining notes are on the crystal's structure and ground state.", "The magnetic order is undecided, since the lowest states are too close to rank with confidence."]}, "run_times": {"this_property": ["Our DFT code, r²SCAN single point with Bader charges (24 atoms, 270 k-points, spin-polarised): 2.2 min on 16 vCPUs (AMD EPYC)."]}}